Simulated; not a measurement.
{"formula": "PbTiO3", "space_group": "Pm-3m", "property": "spin–orbit splittings at the band edges", "method": {"name": "r²SCAN with spin–orbit coupling", "program": "dft", "known_error": "In our tests on 11 semiconductors with no atom heavier than tellurium, r²SCAN's split-off energies were typically 5% under the measured ones (in Carrier and Wei, arXiv:cond-mat/0403409), while its gaps are usually too narrow, and its spin splittings have had only one test against measurement (Sakano et al., arXiv:1205.3005)."}, "notes": ["The bands, and so the gap, were made self-consistent with spin–orbit coupling, with no atom moved.", "The crystal has an inversion, which with time reversal keeps every level twofold, so no band's spins are split.", "The remaining notes are on the crystal's structure and ground state.", "A real form can lie above another if it is made at high pressure or temperature. DFT can also misrank two forms, as r²SCAN puts rutile above anatase, and hcp Co above bcc.", "The gap in r²SCAN is typically 20 to 30% too narrow, by our tests."], "caution": "The crystal's structure or ground state is in some doubt; see the notes after the results.", "structure": {"cell": {"a": 3.935}, "sites": [["Pb", "1a", 0, 0, 0], ["Ti", "1b", 0.5, 0.5, 0.5], ["O", "3c", 0, 0.5, 0.5]], "relaxed_in": "r²SCAN", "starting_structure": "a measured one from the Crystallography Open Database"}, "values": {"r²SCAN_gap_without_the_coupling_eV": 1.92, "r²SCAN_gap_with_the_coupling_eV": 1.88, "valence_top_at": "X", "conduction_bottom_at": "Γ", "valence_spin_splitting_meV": 0, "valence_spin_splitting_coefficient_α_eV_Å": 0, "conduction_split_off_energy_eV": 0.036, "conduction_spin_splitting_meV": 0, "conduction_spin_splitting_coefficient_α_eV_Å": 0}, "ground_state": {"method": "r²SCAN", "program": "dft", "energy_above_hull_meV_per_atom": 30, "magnetic_order": "none"}, "notes_on_the_results": {"notes": ["Without the coupling, the conduction edge at Γ is a threefold level. With it, the edge there is fourfold, counting spins, and a twofold level lies 36 meV higher, which is the split-off energy.", "Without the coupling, the valence edge isn't a threefold level that lies clear of the other bands, so it gets no split-off energy.", "The remaining notes are on the crystal's structure and ground state.", "The crystal lies 30 meV per atom above another structure of this formula, a measured one (COD 2107521) in space group P4mm."]}, "run_times": {"this_property": ["r²SCAN+SOC single point with band energies (5 atoms, 128 k-points, with a search for the band edges): 23 s on 4 vCPUs (Intel Xeon)."]}}